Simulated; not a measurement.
{"formula": "Y4MgRh2Cu", "space_group": "P4/mmm", "property": "Bader charges", "method": {"name": "r²SCAN, with Bader's analysis of the density", "program": "our DFT code", "known_error": "In our tests on over 100 crystals, our DFT code's and VASP's mean charges of an element differed by 0.01 e in the median, and by about 0.3 e at most, in perchlorates, where our DFT code's match a calculation with all the electrons."}, "notes": ["Sites are numbered by element in the order of the structure's list, and are given only where an element's atoms differ by 0.05 e or more.", "A Bader charge is not an oxidation state: in a salt it's usually smaller, and in an alloy it also counts how the atoms share the space.", "Our own script averages the atoms' charges, and gives any maximum of the density on a bond between two like atoms of a non-metal or metalloid to those atoms.", "Electrons between the atoms, as in an electride, count as an atom's unless the density has a maximum there."], "structure": {"cell": {"a": 4.94, "c": 7.05}, "sites": [["Y", "4i", 0, 0.5, 0.2612], ["Mg", "1a", 0, 0, 0], ["Rh", "1b", 0, 0, 0.5], ["Rh", "1c", 0.5, 0.5, 0], ["Cu", "1d", 0.5, 0.5, 0.5]], "relaxed_in": "r²SCAN", "starting_structure": "a calculated one from the Open Quantum Materials Database"}, "values": {"mean_charges_e": {"Y": 1.47, "Mg": 0.8, "Rh": -2.75, "Cu": -1.18}, "charges_of_unlike_sites_e": {"Rh1": -2.59, "Rh2": -2.9}, "mean_basin_volumes_Å3": {"Y": 16.6, "Mg": 11.8, "Rh": 35.6, "Cu": 22.5}}, "ground_state": {"method": "r²SCAN", "program": "our DFT code", "energy_above_hull_meV_per_atom": 88, "magnetic_order": "none"}, "run_times": {"this_property": ["Our DFT code, r²SCAN single point with Bader charges (8 atoms, 490 k-points): 23 s on 4 vCPUs (Intel Xeon)."]}}